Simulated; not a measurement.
{"formula": "CuHg2GaS4", "space_group": "I-4", "property": "point defect", "of": {"defect": "Cu on Hg's site", "site": ["Hg", "2b", 0, 0, 0.5]}, "method": {"name": "DD-RSH-CAM supercell at one k-point, with the atoms held where r²SCAN left them after a search in PBEsol, and corrected for its size", "program": "VASP 6.6.1, with our DFT code for the band gap and the permittivities, and pydefect 0.10.1 for the correction", "known_error": "This sort of defect wasn't checked systematically, but donors' levels deeper than 0.1 eV were 0.4 eV from measured ones on average, and anion vacancies' 0.2 eV."}, "notes": ["Those differ slightly, which adds to the error of any difference between the runs, and can by itself fail a check.", "Where Cu has a partly filled d or f shell, its levels are less sure, since its structures and spins are r²SCAN's, and a hybrid too can misplace such a shell.", "The remaining notes are on the crystal's structure and ground state.", "r²SCAN puts Cu's and Ag's filled d levels too high, so such a compound's gap is typically 0.6 to 1.1 eV too narrow, and can close."], "caution": "Some of these results are doubtful; see the notes after them.", "structure": {"cell": {"a": 5.661, "c": 10.972}, "sites": [["Cu", "2a", 0, 0, 0], ["Hg", "2b", 0, 0, 0.5], ["Hg", "2c", 0, 0.5, 0.25], ["Ga", "2d", 0, 0.5, 0.75], ["S", "8g", 0.2075, 0.2506, 0.8758]], "relaxed_in": "r²SCAN", "starting_structure": "a calculated one from the Alexandria database"}, "values": {"host_band_gap_eV": 1.27, "stable_charges": [0, -1], "transition_levels": [{"charges": "0/-1", "above_valence_band_eV": 1.0, "below_conduction_band_eV": 0.27}]}, "ground_state": {"method": "r²SCAN", "program": "our DFT code", "energy_above_hull_meV_per_atom": 17, "magnetic_order": "none"}, "notes_on_the_results": {"notes": ["Charges from +1 to −3 were calculated, in a supercell of 48 atoms whose images lie 10.5 Å apart. There, at one mean-value k-point, away from Γ, VASP relaxed 14 defect structures with PBEsol, and then, with r²SCAN, the best at each charge that the defect held. A relaxation stops, often at its first step in the second functional, once it is predicted to gain under 4 meV more in the first or 8 meV in the second, and that gain is counted. One that runs out of steps may have up to 50 meV left. The size correction (after Kumagai and Oba) uses a static permittivity of 16 to 21 by axis, from our DFT code's perturbation theory with r²SCAN. That functional gives this crystal a direct gap of only 0.18 eV, so the permittivity is a rough one, from a coarse k-mesh that avoids the points of high symmetry. Of two sites it is on the one that is lowest at a charge of −1, by 0.05 eV in PBEsol. Its other charges were started only there, and on another site its levels may differ.", "VASP then ran DD-RSH-CAM on three of the defect's structures and on the perfect cell, with the atoms held. Those are the states that were stable in r²SCAN or might become so, and the hybrid hasn't tested any other charge. The valence-band top is the perfect cell's highest level, moved by r²SCAN's step from its k-point to the true top, and the gap of 1.3 eV is DD-RSH-CAM's by our DFT code. These values leave out spin–orbit coupling, which narrows the ground state's gap by 0.04 eV. DD-RSH-CAM's share of exact exchange falls from 100% at short range to 9% at long range, which is the inverse of the crystal's electronic permittivity, and is half way between at 0.4 Å. In our tests DD-RSH-CAM gives Cu₂O its measured gap, but makes those of CuCl, CuBr and CuI 0.5 to 0.8 eV too wide.", "As the Fermi level rises through the gap, the defect's charge goes from 0 to −1. (0/−1) lies 1.00 eV above the valence-band top and 0.27 eV below the conduction-band bottom. No positive state was found to be stable in the gap.", "Counting from the valence-band top, the study from r²SCAN's energies, in HSE06's gap of 1.0 eV, has (0/−1) at 0.11 eV. That puts (0/−1) 0.86 eV below HSE06's conduction-band bottom.", "At a charge of −1, it has 4 S at 2.33 Å, where Hg had 4 S at 2.57 Å. At a charge of 0, with one unpaired electron and 89% of the atoms' spin on one Cu, it has 4 S at 2.34 Å, where Hg had 4 S at 2.57 Å.", "Places off the site weren't searched at a charge of −1, and so small an ion may lie lower at one. Only the nearest neighbours are listed, so longer bonds may be left out."]}, "run_times": {"this_property": ["Our DFT code, r²SCAN DFPT permittivity and Born charges with their ground state (8 atoms, 245 k-points, 14×14×14 k-mesh for the density and further k-points of its own for the field's response): 2.5 min on 16 vCPUs (AMD EPYC).", "Our DFT code, RPA@r²SCAN dielectric matrix at one q-point with its ground state (8 atoms, 4 k-points, 734 empty bands, 150 eV screening cutoff): 12 s on 16 vCPUs (AMD EPYC).", "Our DFT code, DD-RSH-CAM single point (8 atoms, 5×5×5 k-mesh): 1.8 min on 16 vCPUs (AMD EPYC).", "Our DFT code, r²SCAN single point (8 atoms, 4×4×4 k-mesh): 7 s on 4 vCPUs (AMD EPYC).", "Our DFT code, HSE06 single point, 2 runs (8 atoms, 5×5×5 k-mesh): 52 to 75 s each on 16 vCPUs (AMD EPYC).", "Our DFT code, HSE06 single point with band energies (8 atoms, 5×5×5 k-mesh, bands at 3 k-points): 89 s on 16 vCPUs (AMD EPYC).", "Our DFT code, r²SCAN single point with band energies (8 atoms, 5×5×5 k-mesh, bands at 4 k-points): 8 s on 4 vCPUs (AMD EPYC).", "Our DFT code, r²SCAN DFPT permittivity and Born charges with their ground state (8 atoms, 4×4×4 k-mesh): 1.9 min on 16 vCPUs (AMD EPYC).", "Our DFT code, r²SCAN DFPT Γ-point phonons with their ground state (8 atoms, 4×4×4 k-mesh): 7.2 min on 16 vCPUs (AMD EPYC).", "pydefect, finite-size charge corrections, 16 runs: 2 to 3 s each on 4 vCPUs (Intel Xeon), summing to 35 s.", "Its runs, timed or not, include those on the perfect crystal, and the semilocal search for the defect's structures."]}}